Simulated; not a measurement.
{"formula": "TaWCrMn", "space_group": "F-43m", "property": "plasma frequency and Fermi velocity", "method": {"name": "r²SCAN", "program": "The DFT code and BoltzTraP2 26.3.1", "known_error": "In our tests on 28 metals, its plasma frequencies missed the measured ones by 13% in the median and were mostly too high, most of all in the magnets Fe and FeSn, at 1.7 and 2.6 times the measured."}, "notes": ["BoltzTraP2 interpolated the bands from 752 irreducible k-points. The sums over the Fermi surface are at 300 K, without spin–orbit coupling. The plasma frequency is Drude's, unscreened. All electrons are taken to have one mean free path λ, which isn't calculated. Correlations that make electrons heavier are left out.", "The remaining notes are on the crystal's structure and ground state.", "r²SCAN puts the magnetic metals Cr, Fe and Co too low in energy beside many of their compounds, so one that has been made can seem unstable, most of all where that element is among its competing phases."], "values": {"plasma_frequency_eV": 3.57, "rms_fermi_velocity_1e5_m_per_s": 4.5, "resistivity_times_mean_free_path_1e-16_ohm_m2": 19.2}, "structure": {"cell": {"a": 6.052}, "sites": [["Ta", "4a", 0, 0, 0], ["W", "4b", 0.5, 0.5, 0.5], ["Cr", "4c", 0.25, 0.25, 0.25], ["Mn", "4d", 0.75, 0.75, 0.75]], "relaxed_in": "r²SCAN", "starting_structure": "a calculated one from the Alexandria database"}, "ground_state": {"method": "r²SCAN", "program": "dft", "energy_above_hull_meV_per_atom": 129, "magnetic_order": "none"}, "notes_on_the_results": {"notes": ["On their own k-mesh, these sums have 0.33 states per eV and atom at the Fermi level.", "The remaining notes are on the crystal's structure and ground state.", "Spin–orbit coupling takes the ground state's density of states at the Fermi level from 0.30 to 0.16 per eV per atom."]}, "run_times": {"this_property": ["r²SCAN single point with band energies, 7 runs (4 atoms, 9×9×9 k-mesh): from 6 s (bands at 56 k-points) to 16 s (bands at 752 k-points) on 4 vCPUs (AMD EPYC), summing to 81 s.", "BoltzTraP2, band interpolation and Boltzmann transport, 4 runs (4 atoms, 4 bands): from 7 s (56 irreducible k-points) to 15 s (752 irreducible k-points) on 4 vCPUs (AMD EPYC), summing to 38 s.", "Together these used 7.9 vCPU-minutes."]}}